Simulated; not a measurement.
{"formula": "K2Pu2SnS6", "space_group": "C2/m", "property": "band gap", "method": {"name": "HSE06, without phonons or spin–orbit coupling", "program": "dft", "known_error": "We have no test on such magnets, and in our tests on four magnetic dioxides of actinides HSE06 missed the measured gap by 0.3 eV on average."}, "notes": ["The least direct gap is taken within one spin.", "HSE06's band edges were sought on its k-mesh, at points where the ground state's bands lie at or near their edges, and where its own levels pointed to a narrower gap. So a place that symmetry doesn't fix is usually taken from those bands, and is only rough.", "HSE06 with spin–orbit coupling isn't set up here for magnets.", "Spin–orbit coupling, which is left out, splits a partly filled f shell, and may change this gap markedly.", "Coordinates of k are in the reciprocal axes of the conventional cell.", "The remaining notes are on the crystal's structure and ground state.", "A partly filled 5f shell has several states in r²SCAN, and a calculation can end in one that is up to 0.1 eV per atom above the lowest, with another gap and another ranking of the magnetic orders.", "r²SCAN puts the filled 5f levels of plutonium too high and the empty ones too low, so the real gap may be much wider than r²SCAN's.", "r²SCAN+rVV10 can choose the wrong magnetic order, or give one to a crystal that really has none."], "caution": "The crystal's structure or ground state is in some doubt; see the notes after the results.", "structure": {"cell": {"a": 7.013, "b": 11.909, "c": 7.728, "beta": 107.59}, "sites": [["K", "4g", 0, 0.1705, 0], ["Pu", "4h", 0, 0.3333, 0.5], ["Sn", "2c", 0, 0, 0.5], ["S", "4i", 0.2396, 0, 0.3051], ["S", "8j", 0.2246, 0.1581, 0.6982]], "relaxed_in": "r²SCAN+rVV10", "starting_structure": "a calculated one from the Alexandria database"}, "values": {"band_gap_eV": 1.06, "gap_type": "indirect", "valence_top_at": "Γ", "conduction_bottom_at": "near k = (0.33, 1, −0.23)", "least_direct_gap_eV": 1.44, "least_direct_gap_at": "Γ", "band_gap_with_spin_orbit_eV": null}, "ground_state": {"method": "r²SCAN+rVV10", "program": "dft", "energy_above_hull_meV_per_atom": 58, "band_gap_eV": 0.12, "band_gap_with_spin_orbit_eV": 0.0, "magnetic_order": "ferromagnetic", "kind_of_order_is_decided_in_this_method": false}, "notes_on_the_results": {"notes": ["Both edges belong to the majority spin.", "The remaining notes are on the crystal's structure and ground state.", "The ground state's moments on plutonium are the spins alone, without the orbital moments that spin–orbit coupling brings. The real moments on plutonium, and their order, may be quite different, or they may vanish.", "The magnetic order is undecided, since the lowest states are too close to rank with confidence."]}, "run_times": {"this_property": ["HSE06 single point with band energies, 2 runs (11 atoms, 3×3×3 k-mesh, bands at 6 k-points, spin-polarised): 4.3 to 9.9 min each on 16 vCPUs (Intel Xeon).", "PBEsol+U single point, 2 runs (11 atoms, 8 k-points, spin-polarised): 13 to 27 s each on 4 vCPUs (Intel Xeon).", "PBEsol+U search for the lowest filling of the orbitals (11 atoms, 8 k-points, spin-polarised, light settings): 70 s on 4 vCPUs (Intel Xeon).", "Together these used 3.9 vCPU-hours."]}}